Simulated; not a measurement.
{"formula": "K2CoO3", "space_group": "Cmcm", "property": "refractive index and optical absorption", "method": {"name": "r²SCAN+U by independent particles, moved to HSE06's gap, without excitons, local fields, phonons or spin–orbit coupling", "program": "dft", "known_error": "We have no test on magnets, and in our tests on 54 other crystals with direct gaps over 1.2 eV, it missed the refractive index measured below the gap by 3% on average."}, "notes": ["The onsets share the error of HSE06's gap. In our tests on 44 magnetic insulators of 3d metals, HSE06 missed the measured gap, mostly an edge of absorption, by 0.7 eV on average, and was usually too wide.", "Coordinates of k are in the reciprocal axes of the conventional cell.", "The remaining notes are on the crystal's structure and ground state.", "In our tests on oxides, the gap in r²SCAN with a U missed measured ones by 0.5 eV on average, and was about as often too wide as too narrow.", "r²SCAN+U can choose the wrong magnetic order, or give one to a crystal that really has none."], "caution": "Some of these results are doubtful; see the notes after them.", "values": {"refractive_index_at_long_wavelengths": 2.03, "electronic_permittivity": 4.11, "refractive_index_at_589_nm": 2.22, "refractive_index_at_589_nm_by_polarisation": {"along a": 2.08, "along b": 2.1, "along c": 2.47}, "birefringence_at_long_wavelengths": 0.253, "birefringence_at_589_nm": 0.395, "abbe_number": null, "onset_of_direct_absorption_at_1_per_μm_eV": 2.6, "onset_above_band_gap_eV": 0.3, "onset_of_direct_absorption_at_10_per_μm_eV": 2.84, "direct_absorption_at_589_nm_per_μm": 0, "efficiency_of_an_ideal_solar_cell_0.5_μm_thick_by_direct_absorption_percent": 10.4}, "structure": {"cell": {"a": 9.719, "b": 6.975, "c": 5.293}, "sites": [["K", "8g", 0.1607, 0.1539, 0.25], ["Co", "4c", 0, 0.5765, 0.25], ["O", "4c", 0, 0.8314, 0.25], ["O", "8e", 0.375, 0, 0]], "relaxed_in": "r²SCAN+U (U = 2.3 eV on Co)", "starting_structure": "a calculated one from the Alexandria database"}, "ground_state": {"method": "r²SCAN+U", "program": "dft", "energy_above_hull_meV_per_atom": 33, "magnetic_order": "antiferromagnetic"}, "notes_on_the_results": {"notes": ["Every transition is moved up by 1.29 eV, which makes the least direct gap 2.30 eV, as in HSE06. That is also its band gap.", "The transition across r²SCAN+U's least direct gap, at the zone-boundary point k = (0.5, 0.5, 0.5), is forbidden or nearly so: its Kane energy 2|p|²/m is under 0.01 eV. No transition at that point up to 3.0 eV higher has a mean Kane energy of 1 eV.", "Direct absorption that is under 1 per μm, but can still matter in a thick piece, begins at the least direct gap of 2.30 eV.", "Some polarisation reaches 1 per μm at 2.58 eV, and at 3.13 eV all of them do, a spread of 0.55 eV. By axis, it is first reached at 2.58 eV along a, 3.13 eV along b and 2.80 eV along c.", "Up to 9 eV, the mean ε₂, smoothed by 0.1 eV, has peaks of 4.4 at 2.9 eV, 5.0 at 4.5 eV and 7.0 at 6.5 eV.", "The mean index rises by 0.3274 from 656 to 486 nm, for an Abbe number of 3.7, which doesn't count, since the crystal absorbs at or near those wavelengths.", "Sunlight (AM1.5G) offers 9.0 mA/cm² above the band gap of 2.30 eV, of which a film 500 nm thick on a mirror, with no reflection at its front, absorbs 5.7. With only the radiative loss of a perfect absorber with that gap, a film's efficiency would be 10.4%. That is as uncertain as the absorption near the edge.", "The shift exceeds the gap that it corrects, so the strength of the absorption near the edge is uncertain. Where that absorption is strong, the index is uncertain too, even at long wavelengths. In a magnet one shift for all transitions is crude, and those within an ion's own shell, which colour many such crystals, are missing.", "The remaining notes are on the crystal's structure and ground state.", "The crystal lies 33 meV per atom above another structure of this formula, one from Alexandria in space group Cmce."]}, "run_times": {"this_property": ["HSE06 single point with band energies (12 atoms, 36 k-points, bands at 5 k-points, spin-polarised): 36 s on 16 vCPUs (Intel Xeon).", "r²SCAN+U single point with independent-particle optics (12 atoms, 240 k-points, 120-point k-mesh for the optics, 102 bands, k·p interpolation between the k-points, spin-polarised): 65 s on 16 vCPUs (Intel Xeon).", "r²SCAN+U single point with independent-particle optics (12 atoms, 240 k-points, 1 k-point for the optics, 27 empty bands, spin-polarised): 56 s on 16 vCPUs (Intel Xeon).", "Together these used 42 vCPU-minutes."]}}